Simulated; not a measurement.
{"material": "amorphous Ti₀.₆Zn₀.₄O₁.₆ on GaN", "family": "amorphous insulators on GaN and silicon carbide", "design": {"channel": "GaN", "host": "Ti", "guest": "Zn", "share": 0.4, "nitrogen": 0}, "what": "band alignment of amorphous Ti₀.₆Zn₀.₄O₁.₆ on GaN(0001)", "method": "The line-up is the mean of 10 stacks in r²SCAN, and the insulator's edges are the median of 6 vibrating cells in dielectric-dependent PBE0. All were quenched with the learned potential PET-MAD. The channel's edges are HSE06's, with spin–orbit coupling. The code is our DFT code, but for the channel's lattice and spin–orbit shift and the permittivity, which are VASP's. The interfaces are abrupt, with no interlayer. A stack has a gap if r²SCAN gives it over 0.3 eV at its one k-point. The others are averaged in, and the barriers are unsound if they are the majority. The optical permittivity is from r²SCAN in VASP.", "check_against_measurements": {"summary": "Barriers for holes were compared with 18 photoemission values from three groups, mostly of simple oxides on GaN. A change of insulator within one group's values was 0.63 eV off, against 1.03 eV for predicting no change, but among the metal oxides alone it was hardly better than predicting no change. Barriers for electrons failed the same check (1.6 eV off, no better than no change), and oxynitrides, the interface's own dipole and the other properties are unchecked.", "properties": {"barrier for holes": {"bar": "missed, with an error in a change of 0.63 eV, where 0.5 was allowed and predicting no change gives 1.03", "least_change_taken_as_resolved": "0.65 eV"}}, "failed": {"barrier for electrons": "an error in a change of 1.63 eV, against a bar of 0.50 and 1.60 for predicting no change"}}, "caveats": ["The hybrid's gaps of these glasses can miss those of real films by about 2 eV either way. Silica's is 9.9 eV against a measured 8.9 (Afanas'ev and Stesmans, 2000), and MgO's barriers on GaN are 2.3 eV for holes and 0.1 for electrons, against a measured 1.2 and 2.8 (Supardan and colleagues, 2019)."], "caution": "Some of these results are doubtful; see the notes after them.", "against_photoemission": "This very pair wasn't compared. In the check's TiO₂ on GaN, the insulator's conduction edge over the channel's valence edge is 0.53 eV above one group's measured value, and the barrier for holes is 0.34 eV above one group's measured value. This design may miss by another amount.", "percent_of_stacks_with_a_gap": 100.0, "channel_gap_ev": 3.154, "values": {"electron_barrier_ev": 0.916, "hole_barrier_ev": 0.86, "insulator_gap_ev": 4.931, "density_g_cm3": 4.059, "optical_permittivity": 4.436}, "standard_errors_of_sampling": {"electron_barrier_ev": 0.075, "hole_barrier_ev": 0.082, "insulator_gap_ev": 0.116, "density_g_cm3": 0.051, "optical_permittivity": 0.071}, "definitions": "The barrier for holes is the channel's valence edge less the insulator's, and that for electrons is the insulator's conduction edge less the channel's. By our own rule, the glass's valence edge passes over one filled level for every 20 anions, which in oxides usually puts it 0.2 to 0.7 eV under the highest, and with nitrogen can put it further. Its conduction edge passes over up to as many empty levels that are spread over fewer than ten atoms.", "notes_on_the_results": {"known_limit": "Against 12 measured cases on GaN and SiC, ten of this method's conduction edges were within about 0.8 eV, as often high as low. MgO's was about 3 eV too low, and that of an oxide of Al and Ti 1.5 eV too high. So a change in the barrier for electrons between insulators was no better than predicting none. "}, "run_times": ["r²SCAN and HSE06 on the channel's crystal in our DFT code (4 atoms): 11 s on 16 vCPUs (Intel Xeon).", "melt, quench and vibrations of the glass with PET-MAD, 6 runs (117 atoms): 964 to 1,126 s each on 4 vCPUs (Intel Xeon).", "r²SCAN relaxation of the glass in our DFT code, 6 runs (117 atoms): 205 to 996 s each on 16 vCPUs (AMD EPYC, Intel Xeon).", "levels of the glass in our DFT code, once with HSE06 and twice with dielectric-dependent PBE0, 6 runs (117 atoms): 366 to 647 s each on 16 vCPUs (AMD EPYC, Intel Xeon).", "melt and quench of the insulator on the channel with PET-MAD, 10 runs (294 atoms): 1,125 to 1,702 s each on 16 vCPUs (AMD EPYC).", "r²SCAN relaxation of the stack in our DFT code, 10 runs (384 atoms): 372 to 814 s each on 16 vCPUs (AMD EPYC, Intel Xeon)."]}